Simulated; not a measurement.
{"material": "amorphous Hf₀.₇Y₀.₃O₁.₁₃N₀.₄₈ on monolayer WSe₂", "family": "amorphous insulators on monolayer channels", "design": {"channel": "WSe2", "host": "Hf", "guest": "Y", "share": 0.3, "nitrogen": 0.3}, "what": "one periodic stack of amorphous Hf₀.₇Y₀.₃O₁.₁₃N₀.₄₈ and monolayer WSe₂, with two interfaces", "formula": "Hf33W12Y14H8N24O55Se24", "method": "A stack is periodic, with one perfect trigonal prismatic sheet of 12 formula units between the two faces of a film of the insulator. The film was melted and quenched alone by the learned potential PET-MAD, with every mass set to 25 u, and four hydrogens on each face, which extra anions balance (two H₂O in an oxide). Restraints kept it within 21 Å, the anions apart, and each hydrogen on an anion near its face. That potential, with D3's dispersion, laid the sheet on the film and set the stack's height. Then r²SCAN+rVV10 relaxed its atoms for up to about eight steps at Γ, and r²SCAN at one other k-point lined up the sheet and the film's middle by the potentials at their atoms. The insulator's edges are medians over 6 cells of the glass alone, which PET-MAD quenched and r²SCAN relaxed. They are from PBE0 with 1/ε∞ of exact exchange, in one snapshot of PET-MAD's zero-point and 300 K vibrations. The sheet is cut from the 2H crystal, as r²SCAN+rVV10 relaxes that. Its edges are the free sheet's in HSE06, each moved as spin–orbit coupling moves r²SCAN's. The code is our DFT code, but for the crystal, the spin–orbit shifts and the glass's ε∞, which are VASP's.", "check_against_measurements": {"summary": "This method failed its check, against 20 barriers for holes by photoemission on MoS₂ and WS₂ of one or more layers. A change of insulator was 1.31 eV off (root mean square), where 0.5 was allowed and predicting no change gives 1.28. The values were 1.0 eV off, and the worst, one each of TiO₂ and ZnO, 2.5 eV. Three changes of channel on silica were 0.95 eV off, against 0.57. Six conduction edges by internal photoemission were from 0.4 eV too low to 1.4 eV too high. These figures are from before hydrogen was tethered to the anions in the melt. The channel's gap, which the barrier for electrons subtracts, is unchecked, as are the density, the permittivity and the bonds.", "properties": {}}, "caveats": ["The barriers rest on the dipoles of the film's faces, which the potential and the assumed amount of hydrogen set, and the standard errors leave that out. The potential feels no long-range field, and nothing keeps a film unpolarised. So a stack's barriers are for the film's middle, between faces whose own can differ by 2 eV. An insulator that is grown on a sheet may meet it quite differently, and its screening of the sheet's gap isn't included.", "A stack has a gap if r²SCAN gives it over 0.3 eV at its one k-point. The others are averaged in, and the mean is unsound if they are the majority.", "By our own rule, a cell is partly crystallised if its cations' strongest Bragg peak is over half a perfect crystal's. Glassy ones have 0.15 to 0.4 of it, and some lie between.", "The hybrid's gaps of these glasses can miss those of real films by about 2 eV either way. Silica's is 9.9 eV against a measured 8.9 (Afanas'ev and Stesmans, 2000).", "The quick quench leaves defects in some films, such as molecules of water, or silicon with under four anions."], "this_stack": {"electron_barrier_ev": 1.329, "hole_barrier_ev": 1.134, "r2scan_gap_at_one_k_point_ev": 1.297}, "mean_of_all_stacks": {"electron_barrier_ev": 1.476, "hole_barrier_ev": 0.987, "percent_with_a_gap": 100.0}, "partly_crystallised": false, "strongest_bragg_peak_of_the_cations": 0.225, "closest_pair_across_without_hydrogen": {"atoms": "Se–O", "angstrom": 3.06}, "hydrogens_on_no_anion": 0, "oxygens_with_two_or_more_hydrogens": 0, "quench_ps": 14.1, "structure_from_learned_potential": {"lattice_angstrom": [[11.424, 0.0, 0.0], [-5.712, 9.894, 0.0], [0.0, 0.0, 26.211]], "sites_fractional": [["W", 0.1578, 0.6541, 0.0608], ["Se", 0.8234, 0.3198, 0.9979], ["Se", 0.8245, 0.3217, 0.125], ["W", 0.3253, 0.987, 0.0604], ["Se", 0.9905, 0.6523, 0.9967], ["Se", 0.9911, 0.6546, 0.1234], ["W", 0.1572, 0.1556, 0.0603], ["Se", 0.8221, 0.8207, 0.9973], ["Se", 0.8247, 0.8215, 0.123], ["W", 0.3239, 0.4871, 0.0619], ["Se", 0.9897, 0.1545, 0.9973], ["Se", 0.9916, 0.1546, 0.1247], ["W", 0.488, 0.8181, 0.0624], ["Se", 0.1578, 0.4867, 0.998], ["Se", 0.1569, 0.4877, 0.1249], ["W", 0.4899, 0.3204, 0.0611], ["Se", 0.1579, 0.9879, 0.9968], ["Se", 0.1565, 0.9863, 0.1212], ["W", 0.6558, 0.653, 0.0612], ["Se", 0.3246, 0.3221, 0.9974], ["Se", 0.3229, 0.3192, 0.1252], ["W", 0.8251, 0.9886, 0.0613], ["Se", 0.4894, 0.6536, 0.9983], ["Se", 0.4902, 0.6527, 0.126], ["W", 0.6571, 0.1553, 0.062], ["Se", 0.3248, 0.8197, 0.9973], ["Se", 0.3223, 0.8207, 0.1251], ["W", 0.8236, 0.487, 0.0609], ["Se", 0.492, 0.1548, 0.9975], ["Se", 0.4892, 0.1537, 0.1247], ["W", 0.9895, 0.8192, 0.0595], ["Se", 0.6568, 0.4871, 0.9975], ["Se", 0.6567, 0.4866, 0.1243], ["W", 0.9905, 0.3207, 0.0613], ["Se", 0.6548, 0.9857, 0.0004], ["Se", 0.6576, 0.9876, 0.1251], ["O", 0.9974, 0.2634, 0.3729], ["Y", 0.3457, 0.4866, 0.5449], ["Hf", 0.6055, 0.7502, 0.4838], ["Y", 0.074, 0.2728, 0.4514], ["O", 0.0265, 0.8127, 0.6662], ["Hf", 0.6581, 0.821, 0.3556], ["O", 0.8733, 0.2937, 0.4541], ["Hf", 0.8463, 0.1028, 0.8269], ["Hf", 0.4102, 0.5942, 0.3046], ["O", 0.3747, 0.0258, 0.5353], ["O", 0.572, 0.2621, 0.6113], ["Hf", 0.7045, 0.55, 0.2923], ["N", 0.5095, 0.5436, 0.4866], ["Hf", 0.8179, 0.1905, 0.5347], ["Hf", 0.1597, 0.8143, 0.4359], ["Y", 0.8761, 0.8012, 0.6054], ["Y", 0.267, 0.2228, 0.279], ["Hf", 0.7696, 0.4132, 0.6229], ["Y", 0.1365, 0.5268, 0.662], ["O", 0.4632, 0.2861, 0.4146], ["N", 0.2477, 0.7573, 0.6112], ["O", 0.4224, 0.3405, 0.6921], ["Hf", 0.5549, 0.4188, 0.7611], ["Y", 0.3377, 0.7287, 0.7645], ["O", 0.7934, 0.0099, 0.4892], ["O", 0.0096, 0.2829, 0.8374], ["O", 0.6314, 0.1842, 0.3067], ["O", 0.6698, 0.7439, 0.6502], ["N", 0.901, 0.3885, 0.6712], ["N", 0.2004, 0.7116, 0.4874], ["Hf", 0.0021, 0.9864, 0.7501], ["Hf", 0.865, 0.1699, 0.6683], ["Y", 0.3238, 0.0687, 0.7859], ["N", 0.7535, 0.75, 0.5296], ["O", 0.3187, 0.0758, 0.6361], ["N", 0.7913, 0.0792, 0.6009], ["O", 0.0041, 0.6088, 0.4091], ["O", 0.2547, 0.2458, 0.4656], ["Hf", 0.2271, 0.3213, 0.6994], ["Hf", 0.9927, 0.865, 0.2873], ["O", 0.7851, 0.5261, 0.4715], ["O", 0.2739, 0.2707, 0.5753], ["Hf", 0.5294, 0.5374, 0.6581], ["N", 0.6875, 0.4472, 0.6935], ["O", 0.8997, 0.684, 0.3307], ["O", 0.5522, 0.5948, 0.7373], ["N", 0.5351, 0.8405, 0.4279], ["O", 0.8343, 0.8911, 0.3086], ["O", 0.9453, 0.4913, 0.7739], ["O", 0.2572, 0.8028, 0.3742], ["O", 0.1732, 0.7053, 0.7138], ["O", 0.5285, 0.4839, 0.5868], ["Hf", 0.6637, 0.5353, 0.5265], ["O", 0.387, 0.9939, 0.7134], ["O", 0.9849, 0.8024, 0.4538], ["O", 0.7108, 0.463, 0.3621], ["O", 0.0196, 0.0631, 0.4283], ["Y", 0.0764, 0.6301, 0.3283], ["Y", 0.3267, 0.6668, 0.4131], ["N", 0.7411, 0.7625, 0.4188], ["Hf", 0.334, 0.823, 0.5423], ["O", 0.8338, 0.3693, 0.5557], ["N", 0.5494, 0.2294, 0.7591], ["Hf", 0.3965, 0.1923, 0.5704], ["O", 0.2958, 0.0146, 0.441], ["N", 0.2817, 0.4274, 0.2636], ["O", 0.2546, 0.4798, 0.4597], ["O", 0.5312, 0.3074, 0.5156], ["Hf", 0.4889, 0.1536, 0.4661], ["N", 0.0322, 0.2867, 0.535], ["O", 0.5334, 0.8568, 0.7051], ["Y", 0.4655, 0.9699, 0.3386], ["O", 0.3944, 0.3067, 0.811], ["O", 0.81, 0.5844, 0.5889], ["Hf", 0.8309, 0.6473, 0.4081], ["N", 0.0887, 0.9835, 0.3456], ["Y", 0.8109, 0.2654, 0.3586], ["O", 0.6253, 0.11, 0.503], ["Hf", 0.2284, 0.1233, 0.3964], ["O", 0.8437, 0.7824, 0.7499], ["N", 0.7566, 0.0328, 0.3674], ["N", 0.8527, 0.0056, 0.7076], ["N", 0.4225, 0.9397, 0.8058], ["O", 0.668, 0.9243, 0.7899], ["N", 0.5839, 0.138, 0.4027], ["O", 0.3565, 0.1143, 0.3326], ["O", 0.6152, 0.65, 0.3025], ["N", 0.1971, 0.4603, 0.7363], ["O", 0.0382, 0.1724, 0.286], ["N", 0.8323, 0.67, 0.2316], ["Hf", 0.2233, 0.871, 0.663], ["N", 0.0078, 0.9805, 0.5558], ["Hf", 0.694, 0.8202, 0.7319], ["Hf", 0.6711, 0.0335, 0.4367], ["O", 0.4519, 0.5803, 0.3794], ["O", 0.2247, 0.6169, 0.8273], ["Hf", 0.1159, 0.366, 0.3096], ["O", 0.345, 0.5116, 0.6445], ["N", 0.0699, 0.2589, 0.6522], ["O", 0.9589, 0.0186, 0.8172], ["O", 0.7478, 0.0794, 0.8883], ["O", 0.7352, 0.5052, 0.7981], ["O", 0.5312, 0.3732, 0.2837], ["N", 0.2462, 0.2937, 0.3623], ["Y", 0.9706, 0.6915, 0.7434], ["O", 0.1152, 0.7739, 0.2663], ["Hf", 0.5423, 0.2683, 0.3448], ["Hf", 0.0707, 0.1723, 0.581], ["Hf", 0.7746, 0.3513, 0.7373], ["O", 0.7775, 0.1892, 0.7732], ["O", 0.1303, 0.0157, 0.2376], ["Y", 0.9567, 0.495, 0.4861], ["Hf", 0.5825, 0.0289, 0.7529], ["O", 0.1181, 0.8961, 0.7682], ["O", 0.6586, 0.1538, 0.6855], ["Hf", 0.0866, 0.4497, 0.7988], ["Hf", 0.9547, 0.0664, 0.3506], ["Hf", 0.4928, 0.1897, 0.6813], ["O", 0.2248, 0.559, 0.3417], ["Y", 0.5985, 0.8763, 0.6163], ["O", 0.9667, 0.4196, 0.3041], ["O", 0.1856, 0.1533, 0.7387], ["Hf", 0.9126, 0.9172, 0.4869], ["N", 0.4868, 0.7977, 0.3143], ["Hf", 0.3865, 0.4143, 0.4251], ["N", 0.4795, 0.7648, 0.5456], ["H", 0.1801, 0.8189, 0.2397], ["H", 0.8945, 0.6447, 0.2128], ["H", 0.1297, 0.0041, 0.2009], ["H", 0.7832, 0.6916, 0.2039], ["H", 0.3298, 0.3297, 0.8242], ["H", 0.7524, 0.4883, 0.8325], ["H", 0.4495, 0.9268, 0.8418], ["H", 0.7149, 0.0436, 0.9218]]}, "structure_after_r2scan": {"lattice_angstrom": [[11.424, 0.0, 0.0], [-5.712, 9.894, 0.0], [0.0, 0.0, 26.211]], "sites_fractional": [["W", 0.0855, 0.5811, 0.0529], ["Se", 0.7521, 0.2483, 0.9893], ["Se", 0.7518, 0.248, 0.117], ["W", 0.2524, 0.9144, 0.0529], ["Se", 0.9181, 0.5802, 0.9891], ["Se", 0.9184, 0.5807, 0.1162], ["W", 0.0852, 0.0817, 0.0533], ["Se", 0.7509, 0.748, 0.9889], ["Se", 0.7508, 0.7486, 0.1155], ["W", 0.2516, 0.4149, 0.0535], ["Se", 0.9204, 0.0825, 0.9894], ["Se", 0.9184, 0.0814, 0.1171], ["W", 0.4176, 0.7469, 0.0534], ["Se", 0.0852, 0.4144, 0.9893], ["Se", 0.0849, 0.4148, 0.1172], ["W", 0.4183, 0.248, 0.0533], ["Se", 0.0853, 0.9149, 0.9893], ["Se", 0.084, 0.9127, 0.1159], ["W", 0.5839, 0.5809, 0.0528], ["Se", 0.2517, 0.2482, 0.9896], ["Se", 0.252, 0.2484, 0.1173], ["W", 0.7526, 0.916, 0.0526], ["Se", 0.4172, 0.5807, 0.9893], ["Se", 0.4183, 0.581, 0.1174], ["W", 0.5853, 0.0821, 0.0531], ["Se", 0.252, 0.7477, 0.9892], ["Se", 0.2515, 0.7476, 0.1171], ["W", 0.7513, 0.414, 0.0531], ["Se", 0.4185, 0.0817, 0.9893], ["Se", 0.4184, 0.0812, 0.117], ["W", 0.9174, 0.7469, 0.0524], ["Se", 0.5847, 0.4142, 0.9893], ["Se", 0.5852, 0.4152, 0.117], ["W", 0.9186, 0.248, 0.0531], ["Se", 0.5835, 0.9137, 0.9899], ["Se", 0.5855, 0.9149, 0.1167], ["O", 0.0174, 0.2842, 0.3729], ["Y", 0.3761, 0.5207, 0.5488], ["Hf", 0.6314, 0.772, 0.4842], ["Y", 0.0944, 0.2945, 0.4519], ["O", 0.0466, 0.8322, 0.6685], ["Hf", 0.6766, 0.8399, 0.3568], ["O", 0.8933, 0.3135, 0.4545], ["Hf", 0.8654, 0.1224, 0.8292], ["Hf", 0.4279, 0.6069, 0.309], ["O", 0.3949, 0.045, 0.5371], ["O", 0.5898, 0.2803, 0.614], ["Hf", 0.7268, 0.57, 0.2944], ["N", 0.5331, 0.5653, 0.4899], ["Hf", 0.8331, 0.2023, 0.5376], ["Hf", 0.1799, 0.8321, 0.4383], ["Y", 0.8952, 0.8211, 0.6071], ["Y", 0.2819, 0.2397, 0.2808], ["Hf", 0.7885, 0.4319, 0.6246], ["Y", 0.1543, 0.5454, 0.6656], ["O", 0.4884, 0.3095, 0.4171], ["N", 0.2774, 0.7836, 0.6147], ["O", 0.4423, 0.3594, 0.6973], ["Hf", 0.5693, 0.4358, 0.7664], ["Y", 0.3564, 0.7466, 0.7672], ["O", 0.8098, 0.0248, 0.4917], ["O", 0.0221, 0.3041, 0.8431], ["O", 0.6496, 0.2014, 0.3087], ["O", 0.6897, 0.7654, 0.6546], ["N", 0.9192, 0.4086, 0.6742], ["N", 0.2201, 0.7298, 0.4908], ["Hf", 0.0224, 0.0093, 0.752], ["Hf", 0.8827, 0.1891, 0.6699], ["Y", 0.3415, 0.0887, 0.7901], ["N", 0.7796, 0.7713, 0.5307], ["O", 0.3378, 0.0976, 0.6389], ["N", 0.7989, 0.093, 0.6048], ["O", 0.0275, 0.63, 0.4112], ["O", 0.2725, 0.26, 0.4669], ["Hf", 0.2477, 0.3442, 0.7012], ["Hf", 0.0107, 0.8872, 0.2872], ["O", 0.8072, 0.5472, 0.4732], ["O", 0.3004, 0.2975, 0.5774], ["Hf", 0.5556, 0.5559, 0.6627], ["N", 0.7043, 0.4675, 0.6954], ["O", 0.9224, 0.7083, 0.3322], ["O", 0.574, 0.6161, 0.7422], ["N", 0.5548, 0.8612, 0.4298], ["O", 0.8525, 0.9123, 0.3089], ["O", 0.9682, 0.515, 0.776], ["O", 0.2774, 0.8217, 0.3762], ["O", 0.1947, 0.7274, 0.7164], ["O", 0.557, 0.5125, 0.5907], ["Hf", 0.6852, 0.5539, 0.5284], ["O", 0.4061, 0.0167, 0.7168], ["O", 0.0069, 0.8268, 0.4542], ["O", 0.7363, 0.4815, 0.3632], ["O", 0.0383, 0.0835, 0.4286], ["Y", 0.0985, 0.6527, 0.3297], ["Y", 0.3457, 0.6846, 0.4158], ["N", 0.7605, 0.7799, 0.4198], ["Hf", 0.3564, 0.8436, 0.5443], ["O", 0.8522, 0.3844, 0.5583], ["N", 0.566, 0.2496, 0.7632], ["Hf", 0.417, 0.2111, 0.5721], ["O", 0.3165, 0.0329, 0.4418], ["N", 0.2986, 0.4471, 0.264], ["O", 0.2759, 0.4979, 0.4636], ["O", 0.5524, 0.329, 0.5185], ["Hf", 0.5086, 0.175, 0.467], ["N", 0.046, 0.2961, 0.5358], ["O", 0.5503, 0.8766, 0.7095], ["Y", 0.4879, 0.9887, 0.3407], ["O", 0.4095, 0.3242, 0.816], ["O", 0.8351, 0.6053, 0.5914], ["Hf", 0.8528, 0.668, 0.4095], ["N", 0.1094, 0.0103, 0.3438], ["Y", 0.8304, 0.2886, 0.3607], ["O", 0.6448, 0.1301, 0.5046], ["Hf", 0.2465, 0.1412, 0.3974], ["O", 0.8641, 0.8053, 0.7524], ["N", 0.7737, 0.0528, 0.3681], ["N", 0.8709, 0.0292, 0.712], ["N", 0.4396, 0.9579, 0.8086], ["O", 0.6877, 0.9457, 0.7939], ["N", 0.6048, 0.1598, 0.4045], ["O", 0.3762, 0.1343, 0.3347], ["O", 0.6345, 0.6662, 0.3061], ["N", 0.212, 0.4774, 0.7403], ["O", 0.0589, 0.1928, 0.2869], ["N", 0.8499, 0.6917, 0.2321], ["Hf", 0.2447, 0.894, 0.6657], ["N", 0.0314, 0.0026, 0.5588], ["Hf", 0.7123, 0.8397, 0.7354], ["Hf", 0.6917, 0.0542, 0.438], ["O", 0.4745, 0.602, 0.3843], ["O", 0.2451, 0.6364, 0.8307], ["Hf", 0.1307, 0.3866, 0.3087], ["O", 0.3672, 0.5287, 0.6501], ["N", 0.0893, 0.2806, 0.6538], ["O", 0.9822, 0.044, 0.8193], ["O", 0.7665, 0.0818, 0.8937], ["O", 0.7554, 0.5226, 0.7997], ["O", 0.5546, 0.3949, 0.285], ["N", 0.2734, 0.317, 0.3643], ["Y", 0.9916, 0.7145, 0.745], ["O", 0.1305, 0.7926, 0.2664], ["Hf", 0.5618, 0.2877, 0.3462], ["Hf", 0.0991, 0.1968, 0.5826], ["Hf", 0.7938, 0.3743, 0.7404], ["O", 0.7925, 0.2115, 0.7787], ["O", 0.1494, 0.0353, 0.2353], ["Y", 0.9745, 0.5114, 0.488], ["Hf", 0.6012, 0.0509, 0.7566], ["O", 0.1375, 0.9178, 0.7709], ["O", 0.6784, 0.1774, 0.6897], ["Hf", 0.1042, 0.47, 0.8031], ["Hf", 0.9714, 0.0867, 0.3515], ["Hf", 0.5109, 0.2117, 0.6845], ["O", 0.2422, 0.5732, 0.3448], ["Y", 0.6073, 0.8882, 0.6207], ["O", 0.9848, 0.443, 0.3044], ["O", 0.2058, 0.175, 0.7406], ["Hf", 0.9379, 0.9416, 0.4898], ["N", 0.502, 0.8107, 0.3165], ["Hf", 0.4066, 0.4323, 0.4287], ["N", 0.4952, 0.7756, 0.5484], ["H", 0.2015, 0.8462, 0.2428], ["H", 0.9156, 0.6717, 0.2133], ["H", 0.1444, 0.0211, 0.199], ["H", 0.798, 0.7111, 0.2052], ["H", 0.3409, 0.3435, 0.8277], ["H", 0.7777, 0.5082, 0.8337], ["H", 0.4633, 0.9447, 0.845], ["H", 0.689, 0.9951, 0.9011]]}, "definitions": "The barrier for holes is the channel's valence edge less the insulator's, and that for electrons is the insulator's conduction edge less the channel's. By our own rule, the glass's valence edge passes over one filled level for every 20 anions, which in oxides usually puts it 0.2 to 0.7 eV under the highest, and with nitrogen can put it further. Its conduction edge passes over up to as many empty levels that are spread over fewer than ten atoms.", "run_times": ["r²SCAN and HSE06 on the channel in our DFT code, 2 runs (3 to 12 atoms): 24 to 45 s each on 16 vCPUs (AMD EPYC, Intel Xeon).", "melt, quench and vibrations of the glass with PET-MAD, 6 runs (104 atoms): 1,529 to 2,790 s each on 4 vCPUs (AMD EPYC).", "r²SCAN relaxation of the glass in our DFT code, 6 runs (104 atoms): 143 to 904 s each on 16 vCPUs (AMD EPYC, Intel Xeon).", "levels of the glass in our DFT code, once with HSE06 and twice with dielectric-dependent PBE0, 6 runs (104 atoms): 432 to 828 s each on 16 vCPUs (AMD EPYC, Intel Xeon).", "melt and quench of the film with PET-MAD, 16 runs (134 atoms): 1,832 to 3,941 s each on 4 vCPUs (AMD EPYC).", "relaxation of the sheet on the film with PET-MAD and D3, 16 runs (170 atoms): 437 to 946 s each on 4 vCPUs (AMD EPYC).", "r²SCAN+rVV10 relaxation of the stack in our DFT code, 16 runs (170 atoms): 100 to 447 s each on 16 vCPUs (AMD EPYC, Intel Xeon)."]}